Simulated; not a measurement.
{"formula": "Fr3KSe2", "space_group": "P-4m2", "property": "refractive index and optical absorption", "method": {"name": "r²SCAN+rVV10 by independent particles, moved to HSE06's gap, without excitons, local fields, phonons or spin–orbit coupling", "program": "dft", "known_error": "In our tests on 54 crystals with direct gaps over 1.2 eV, it missed the refractive index measured below the gap by 3% on average, while Abbe numbers were about a quarter too high, and absorption near the edge was often only half the measured."}, "notes": ["The onsets share the error of HSE06's gap. In our tests on 150 semiconductors to which it gave 1 to 4 eV, HSE06 missed the measured gap by 0.3 eV on average, and was up to about 1 eV too narrow in ionic ones.", "The remaining notes are on the crystal's structure and ground state.", "Nearly all the compounds of Fr from which the hull is built are copies of like elements' compounds, so a missing competing phase is likelier than usual.", "The gap in r²SCAN+rVV10 is typically 20 to 30% too narrow, by our tests."], "values": {"refractive_index_at_long_wavelengths": 1.94, "electronic_permittivity": 3.78, "refractive_index_at_589_nm": 2.07, "birefringence_at_long_wavelengths": 0.002, "birefringence_at_589_nm": 0.003, "abbe_number": null, "onset_of_direct_absorption_at_1_per_μm_eV": 2.79, "onset_above_band_gap_eV": 0.72, "onset_of_direct_absorption_at_10_per_μm_eV": 3.41, "direct_absorption_at_589_nm_per_μm": 0, "efficiency_of_an_ideal_solar_cell_0.5_μm_thick_by_direct_absorption_percent": 5.7}, "structure": {"cell": {"a": 5.897, "c": 8.327}, "sites": [["Fr", "1a", 0, 0, 0], ["Fr", "1b", 0.5, 0.5, 0], ["Fr", "1c", 0.5, 0.5, 0.5], ["K", "1d", 0, 0, 0.5], ["Se", "2g", 0, 0.5, 0.2625]], "relaxed_in": "r²SCAN+rVV10", "starting_structure": "a guess, made by putting other elements into another crystal's structure, with its cell estimated from like compounds, by learned potentials and a fit to DFT's volumes"}, "ground_state": {"method": "r²SCAN+rVV10", "program": "dft", "energy_above_hull_meV_per_atom": 69, "magnetic_order": "none"}, "notes_on_the_results": {"notes": ["Every transition is moved up by 0.57 eV, which makes the least direct gap 2.21 eV, as in HSE06. The band gap in HSE06 is 2.07 eV, and without phonons nothing is absorbed between the two.", "The transition across r²SCAN+rVV10's least direct gap, at Γ, is weak: its Kane energy 2|p|²/m is 0.03 eV, as a mean over polarisations (0.05 across c and 0.00 along c). That is summed over the 2 transitions within about 0.03 eV of the lowest. The first transition at that point whose mean Kane energy is 1 eV or more lies 0.58 eV higher.", "Direct absorption that is under 1 per μm, but can still matter in a thick piece, begins at the least direct gap of 2.21 eV.", "The polarisations' onsets lie close together: their spread, from where one reaches 1 per μm to where all do, is 0.01 eV.", "Up to 9 eV, the mean ε₂, smoothed by 0.1 eV, has peaks of 4.6 at 4.1 eV, 5.4 at 5.4 eV and 3.1 at 7.7 eV.", "The mean index rises by 0.1368 from 656 to 486 nm, for an Abbe number of 7.8, which doesn't count, since the crystal absorbs at or near those wavelengths.", "Sunlight (AM1.5G) offers 13.2 mA/cm² above the band gap of 2.07 eV, of which a film 500 nm thick on a mirror, with no reflection at its front, absorbs 3.6 by direct transitions. With only the radiative loss of a perfect absorber with that gap, a film's efficiency would be 5.7%."]}, "run_times": {"this_property": ["HSE06 single point (6 atoms, 64 k-points): 26 s on 16 vCPUs (Intel Xeon).", "r²SCAN+rVV10 single point with independent-particle optics, 2 runs (6 atoms, 64 k-points): 39 s (1 k-point for the optics, 15 empty bands) and 3.1 min (48 empty bands, k·p interpolation between the k-points) on 4 vCPUs (Intel Xeon).", "Together these used 22 vCPU-minutes."]}}